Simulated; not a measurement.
{"material": "amorphous Ge₂Sb₂Te₅", "nominal_atomic_percent": {"Ge": 22.22, "Sb": 22.22, "Te": 55.56}, "how_its_cells_were_made": "A learned potential (a NEP) cooled 6 melts of about 99 atoms (starting temperature 1200 K) at 0.7 to 2.1 K/ps, under 0.3 GPa, and another, PET-MAD, annealed them. VASP, in r²SCAN+rVV10 without spin, then relaxed each glass's atoms and volume at 0 K. The melts were cooled under a load, which was chosen to bring six trial glasses near their measured densities. So fast a quench leaves more disorder than a real glass has, and the composition may really crystallise or unmix.", "remarks": ["Some of these results are doubtful; see the notes after them."], "cell": "Number 2 of 5. One cell's values scatter about the glass's.", "atoms_in_the_cell": {"Ge": 22, "Sb": 22, "Te": 55}, "structure": {"method": "A learned potential's quench, last relaxed in r²SCAN+rVV10 by our DFT code.", "cubic_cell_side_angstrom": 14.923, "positions_angstrom": {"Ge": [[10.22, 3.15, 11.17], [8.08, 11.59, 11.37], [14.02, 8.57, 8.08], [12.31, 14.66, 11.72], [4.09, 11.03, 8.19], [8.36, 1.92, 5.03], [4.86, 1.85, 7.4], [7.95, 3.36, 12.9], [6.94, 13.67, 6.15], [2.14, 10.35, 1.76], [11.61, 8.29, 2.83], [3.97, 4.42, 4.08], [3.33, 8.84, 4.97], [8.84, 4.72, 9.33], [13.52, 0.5, 9.54], [13.27, 3.46, 13.4], [13.5, 4.45, 9.41], [7.47, 3.62, 1.58], [12.59, 2.37, 5.75], [12.98, 6.22, 3.46], [1.51, 3.19, 10.27], [14.45, 0.07, 2.98]], "Sb": [[13.19, 11.53, 10.5], [1.71, 0.94, 4.34], [13.41, 10.08, 14.62], [1.49, 13.64, 0.31], [6.58, 8.01, 11.72], [11.16, 3.02, 1.95], [10.74, 7.79, 9.54], [5.45, 14.45, 0.47], [4.52, 6.94, 0.44], [5.54, 11.67, 14.46], [1.33, 14.19, 10.49], [5.62, 7.48, 8.08], [0.81, 3.83, 1.67], [12.04, 10.74, 3.98], [0.83, 6.73, 13.33], [8.85, 10.78, 1.14], [0.14, 6.34, 5.32], [0.64, 12.63, 6.98], [2.23, 0.03, 7.8], [6.63, 11.24, 4.96], [8.54, 0.54, 9.09], [4.23, 14.81, 11.27]], "Te": [[9.68, 9.83, 5.38], [9.5, 5.12, 0.82], [11.36, 2.14, 8.88], [14.88, 12.45, 2.72], [13.31, 5.29, 0.98], [4.59, 9.25, 2.2], [5.36, 11.28, 11.67], [11.28, 1.56, 13.32], [13.02, 13.57, 7.58], [0.01, 3.19, 4.66], [13.45, 9.06, 11.93], [3.38, 7.92, 12.91], [8.72, 1.36, 2.16], [11.99, 5.18, 11.59], [5.81, 7.77, 5.29], [11.68, 10.14, 8.23], [14.72, 9.19, 5.52], [6.5, 5.06, 3.57], [2.93, 8.53, 7.97], [11.14, 4.44, 4.46], [3.48, 13.6, 2.35], [14.51, 1.35, 0.7], [7.08, 7.84, 14.46], [14.03, 13.12, 12.93], [9.24, 9.05, 11.81], [6.66, 10.07, 8.44], [12.06, 0.37, 3.97], [1.22, 11.44, 9.63], [6.1, 13.83, 8.62], [2.22, 4.47, 14.19], [8.44, 12.6, 13.91], [0.99, 5.7, 10.08], [9.42, 14.51, 6.19], [4.03, 2.64, 10.41], [3.3, 0.68, 13.83], [9.09, 7.84, 3.47], [7.2, 0.95, 11.8], [7.43, 2.97, 7.8], [7.38, 12.78, 2.67], [2.48, 11.2, 14.11], [3.54, 4.14, 6.6], [11.23, 12.2, 1.66], [5.78, 3.44, 14.59], [8.78, 6.88, 7.69], [5.82, 0.77, 4.84], [10.47, 13.19, 10.61], [3.46, 2.37, 2.5], [3.84, 11.66, 5.46], [0.44, 8.29, 0.99], [0.28, 2.17, 8.08], [6.83, 5.15, 11.07], [11.28, 8.3, 0.23], [0.19, 1.9, 12.1], [12.64, 6.21, 7.53], [2.27, 6.32, 3.26]]}}, "density": {"method": "The volume that VASP's r²SCAN+rVV10 gave after the learned potential's quench.", "known_error": "It was about 4% under the measured density in 32 chalcogenide glasses and films.", "g_per_cm3": 5.64}, "thermal_conductivity": {"method": "Calculated by the harmonic theory of Allen and Feldman, in r²SCAN+rVV10 without spin, by our plane-wave PAW DFT code. That relaxed the cell's atoms again at its volume, to 0.003 eV/Å, and found its force constants by perturbation theory, at 300 eV and Γ. They were interpolated to 4×4×4 wavevectors. The long-ranged forces of the Born charges are left out in this cell, where the filled and empty levels at that k-point, which may be a defect's, lie within 0.5 eV, and the levels there are smeared by 0.05 eV. A mode's diffusivity sums its couplings to the others by the heat flux, and we gave that sum's delta function a Gaussian's standard deviation of 0.29 meV, which is four spacings of the lower half of the modes. The modes have Bose–Einstein statistics, and the structure is frozen at every temperature. Anharmonicity, the long free paths of sound waves, any electrons' heat and a film's interfaces are left out.", "known_error": "It usually reads low, and it failed its check on changes. For about 35 chalcogenide glasses and films at room temperature, it gave a median of about 0.75 of the measured value, and 0.6 to 1.15 for eight in ten. Most bulk selenides read about 0.7, as did Ge₂Sb₂Te₅, the best-measured film, while one laboratory's films and two Te-rich glasses mostly read high. It followed the changes among bulk Ge–Ga–Se glasses, but among like tellurides it did worse than assuming none. Other temperatures are unchecked, and many such glasses soften or crystallise below 600 K.", "cautions": ["Some of these results are doubtful; see the notes after them."], "at_300_k_w_per_m_k": 0.152, "along_x_y_and_z_at_300_k_w_per_m_k": [0.182, 0.137, 0.136], "by_temperature_w_per_m_k": {"100 K": 0.142, "150 K": 0.148, "200 K": 0.15, "250 K": 0.151, "300 K": 0.152, "400 K": 0.152, "500 K": 0.152, "600 K": 0.153}, "notes_on_the_results": {"cautions": ["In this cell, some interpolated modes away from Γ are imaginary, and are left out.", "In this cell, halving or doubling the Gaussian changes the value at 300 K by 19%.", "In this cell, halving or doubling the Gaussian changes the value at 100 K by 21%."]}}, "notes_on_the_results": {"remarks": ["4 of the 6 melts showed Bragg peaks at first, and ended amorphous only when cooled again, faster.", "1 of the 6 melts ended with crystallites or stacked layers, and is left out."]}, "run_times": ["r²SCAN+rVV10 relaxation, perturbation theory and Allen–Feldman sums in our DFT code (99 atoms): 3,459 s on 16 vCPUs (AMD EPYC)."]}